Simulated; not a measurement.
{"material": "amorphous Zr₀.₆Si₀.₄O₁.₂₂N₀.₅₂ on 4H-SiC", "family": "amorphous insulators on GaN and silicon carbide", "design": {"channel": "4H-SiC", "host": "Zr", "guest": "Si", "share": 0.4, "nitrogen": 0.3}, "what": "one periodic stack of amorphous Zr₀.₆Si₀.₄O₁.₂₂N₀.₅₂ and 4H-SiC(0001), with two interfaces", "formula": "Zr24C120H24N24O56Si136", "method": "Quenched from the melt with the learned potential PET-MAD, and partly relaxed in r²SCAN with the channel's inner planes held. The barriers use this stack's line-up, HSE06 edges for the channel, and dielectric-dependent PBE0 edges for the vibrating glass. The channel is two mirrored halves, whose backs are capped with hydrogen and face each other across a gap.", "check_against_measurements": {"summary": "Barriers for holes were compared with 18 photoemission values from three groups, mostly of simple oxides on GaN. A change of insulator within one group's values was 0.63 eV off, against 1.03 eV for predicting no change, but among the metal oxides alone it was hardly better than predicting no change. Barriers for electrons failed the same check (1.6 eV off, no better than no change), and oxynitrides, the interface's own dipole and the other properties are unchecked.", "properties": {"barrier for holes": {"bar": "missed, with an error in a change of 0.63 eV, where 0.5 was allowed and predicting no change gives 1.03", "least_change_taken_as_resolved": "0.65 eV"}}, "failed": {"barrier for electrons": "an error in a change of 1.63 eV, against a bar of 0.50 and 1.60 for predicting no change"}}, "known_limit": "Against 12 measured cases on GaN and SiC, ten of this method's conduction edges were within about 0.8 eV, as often high as low. MgO's was about 3 eV too low, and that of an oxide of Al and Ti 1.5 eV too high. So a change in the barrier for electrons between insulators was no better than predicting none.", "caveats": ["By our own rule, a cell is partly crystallised if its cations' strongest Bragg peak is over half a perfect crystal's. Glassy ones have 0.15 to 0.4 of it, and some lie between.", "The hybrid's gaps of these glasses can miss those of real films by about 2 eV either way. Silica's is 9.9 eV against a measured 8.9 (Afanas'ev and Stesmans, 2000), and MgO's barriers on GaN are 2.3 eV for holes and 0.1 for electrons, against a measured 1.2 and 2.8 (Supardan and colleagues, 2019)."], "quench_ps": 13.8, "partly_crystallised": false, "strongest_bragg_peak_of_the_cations": 0.232, "barriers_ev": {"electrons": 1.063, "holes": 0.747}, "r2scan_gap_at_one_k_point_ev": 2.202, "largest_force_left_ev_angstrom": 0.067, "structure_from_learned_potential": {"lattice_angstrom": [[9.228, 5.328, 0.0], [-9.228, 5.328, 0.0], [0.0, 0.0, 45.494]], "sites_fractional": [["Si", 0.9926, 0.5038, 0.6043], ["Si", 0.1605, 0.8313, 0.6012], ["Si", 0.9967, 0.0012, 0.6008], ["Si", 0.1687, 0.3362, 0.6085], ["Si", 0.3287, 0.6644, 0.6003], ["Si", 0.3268, 0.1648, 0.6005], ["Si", 0.5002, 0.5055, 0.6026], ["Si", 0.6651, 0.8356, 0.6012], ["Si", 0.4924, 0.9976, 0.6023], ["Si", 0.6612, 0.3338, 0.6035], ["Si", 0.8256, 0.6666, 0.6006], ["Si", 0.831, 0.1649, 0.6015], ["C", 0.1607, 0.6653, 0.5882], ["C", 0.3277, 0.9976, 0.5879], ["C", 0.1627, 0.1703, 0.5894], ["C", 0.3288, 0.4967, 0.5893], ["C", 0.4973, 0.8339, 0.5884], ["C", 0.4964, 0.3337, 0.5888], ["C", 0.663, 0.6695, 0.5875], ["C", 0.8311, 0.0015, 0.587], ["C", 0.6632, 0.1657, 0.5897], ["C", 0.8269, 0.4982, 0.5881], ["C", 0.9971, 0.8343, 0.588], ["C", 1.0, 0.3362, 0.5923], ["Si", 0.1649, 0.666, 0.5468], ["Si", 0.3321, 0.9991, 0.5466], ["Si", 0.1661, 0.1686, 0.5474], ["Si", 0.3317, 0.498, 0.5476], ["Si", 0.4998, 0.8335, 0.5468], ["Si", 0.4999, 0.3339, 0.5472], ["Si", 0.6658, 0.6669, 0.5465], ["Si", 0.833, 0.0004, 0.5462], ["Si", 0.6662, 0.1667, 0.5473], ["Si", 0.8321, 0.4991, 0.5471], ["Si", 0.9999, 0.8336, 0.5466], ["Si", 0.0012, 0.3344, 0.5484], ["C", 0.1667, 0.5, 0.5333], ["C", 0.3333, 0.8333, 0.5333], ["C", 0.1667, 1.0, 0.5333], ["C", 0.3333, 0.3333, 0.5333], ["C", 0.5, 0.6667, 0.5333], ["C", 0.5, 0.1667, 0.5333], ["C", 0.6667, 0.5, 0.5333], ["C", 0.8333, 0.8333, 0.5333], ["C", 0.6667, 1.0, 0.5333], ["C", 0.8333, 0.3333, 0.5333], ["C", 0.0, 0.6667, 0.5333], ["C", 0.0, 0.1667, 0.5333], ["Si", 0.1667, 0.5, 0.4917], ["Si", 0.3333, 0.8333, 0.4917], ["Si", 0.1667, 1.0, 0.4917], ["Si", 0.3333, 0.3333, 0.4917], ["Si", 0.5, 0.6667, 0.4917], ["Si", 0.5, 0.1667, 0.4917], ["Si", 0.6667, 0.5, 0.4917], ["Si", 0.8333, 0.8333, 0.4917], ["Si", 0.6667, 1.0, 0.4917], ["Si", 0.8333, 0.3333, 0.4917], ["Si", 0.0, 0.6667, 0.4917], ["Si", 0.0, 0.1667, 0.4917], ["C", 0.1667, 0.6667, 0.4778], ["C", 0.3333, 0.0, 0.4778], ["C", 0.1667, 0.1667, 0.4778], ["C", 0.3333, 0.5, 0.4778], ["C", 0.5, 0.8333, 0.4778], ["C", 0.5, 0.3333, 0.4778], ["C", 0.6667, 0.6667, 0.4778], ["C", 0.8333, 0.0, 0.4778], ["C", 0.6667, 0.1667, 0.4778], ["C", 0.8333, 0.5, 0.4778], ["C", 0.0, 0.8333, 0.4778], ["C", 0.0, 0.3333, 0.4778], ["Si", 0.1667, 0.6667, 0.4363], ["Si", 0.3333, 0.0, 0.4363], ["Si", 0.1667, 0.1667, 0.4363], ["Si", 0.3333, 0.5, 0.4363], ["Si", 0.5, 0.8333, 0.4363], ["Si", 0.5, 0.3333, 0.4363], ["Si", 0.6667, 0.6667, 0.4363], ["Si", 0.8333, 0.0, 0.4363], ["Si", 0.6667, 0.1667, 0.4363], ["Si", 0.8333, 0.5, 0.4363], ["Si", 0.0, 0.8333, 0.4363], ["Si", 0.0, 0.3333, 0.4363], ["C", 1.0, 0.5, 0.4226], ["C", 0.1667, 0.8333, 0.4226], ["C", 0.0, 0.0, 0.4226], ["C", 0.1667, 0.3333, 0.4226], ["C", 0.3333, 0.6667, 0.4226], ["C", 0.3333, 0.1667, 0.4226], ["C", 0.5, 0.5, 0.4226], ["C", 0.6667, 0.8333, 0.4226], ["C", 0.5, 1.0, 0.4226], ["C", 0.6667, 0.3333, 0.4226], ["C", 0.8333, 0.6667, 0.4226], ["C", 0.8333, 0.1667, 0.4226], ["Si", 1.0, 0.5, 0.381], ["Si", 0.1667, 0.8333, 0.381], ["Si", 0.0, 0.0, 0.381], ["Si", 0.1667, 0.3333, 0.381], ["Si", 0.3333, 0.6667, 0.381], ["Si", 0.3333, 0.1667, 0.381], ["Si", 0.5, 0.5, 0.381], ["Si", 0.6667, 0.8333, 0.381], ["Si", 0.5, 1.0, 0.381], ["Si", 0.6667, 0.3333, 0.381], ["Si", 0.8333, 0.6667, 0.381], ["Si", 0.8333, 0.1667, 0.381], ["C", 0.1667, 0.6667, 0.3671], ["C", 0.3333, 0.0, 0.3671], ["C", 0.1667, 0.1667, 0.3671], ["C", 0.3333, 0.5, 0.3671], ["C", 0.5, 0.8333, 0.3671], ["C", 0.5, 0.3333, 0.3671], ["C", 0.6667, 0.6667, 0.3671], ["C", 0.8333, 0.0, 0.3671], ["C", 0.6667, 0.1667, 0.3671], ["C", 0.8333, 0.5, 0.3671], ["C", 0.0, 0.8333, 0.3671], ["C", 0.0, 0.3333, 0.3671], ["H", 0.1667, 0.6667, 0.3436], ["H", 0.3333, 0.0, 0.3436], ["H", 0.1667, 0.1667, 0.3436], ["H", 0.3333, 0.5, 0.3436], ["H", 0.5, 0.8333, 0.3436], ["H", 0.5, 0.3333, 0.3436], ["H", 0.6667, 0.6667, 0.3436], ["H", 0.8333, 0.0, 0.3436], ["H", 0.6667, 0.1667, 0.3436], ["H", 0.8333, 0.5, 0.3436], ["H", 0.0, 0.8333, 0.3436], ["H", 0.0, 0.3333, 0.3436], ["Si", 0.0021, 0.5018, 0.0003], ["Si", 0.1715, 0.8376, 0.001], ["Si", 0.9994, 0.9974, 0.0014], ["Si", 0.1703, 0.3374, 0.0005], ["Si", 0.3385, 0.6665, 0.9998], ["Si", 0.3383, 0.17, 0.0004], ["Si", 0.5007, 0.4996, 0.9999], ["Si", 0.6681, 0.8406, 0.9991], ["Si", 0.5056, 0.0071, 0.0008], ["Si", 0.6734, 0.3408, 0.9994], ["Si", 0.8405, 0.6705, 0.0013], ["Si", 0.8411, 0.167, 0.9981], ["C", 0.1715, 0.6686, 0.0126], ["C", 0.3365, 0.0024, 0.0144], ["C", 0.167, 0.1673, 0.0129], ["C", 0.3369, 0.502, 0.0149], ["C", 0.5009, 0.8355, 0.0134], ["C", 0.5048, 0.3369, 0.0141], ["C", 0.6703, 0.6704, 0.0116], ["C", 0.8352, 0.0005, 0.0142], ["C", 0.6747, 0.1723, 0.013], ["C", 0.8379, 0.5046, 0.0147], ["C", 0.004, 0.8348, 0.0151], ["C", 0.0027, 0.3355, 0.0132], ["Si", 0.1678, 0.6669, 0.0551], ["Si", 0.3339, 0.0005, 0.0556], ["Si", 0.1666, 0.1669, 0.0552], ["Si", 0.3338, 0.5003, 0.0558], ["Si", 0.5, 0.8335, 0.0553], ["Si", 0.5009, 0.334, 0.0554], ["Si", 0.6672, 0.6673, 0.0548], ["Si", 0.8333, 0.0002, 0.0554], ["Si", 0.6685, 0.168, 0.0549], ["Si", 0.8337, 0.5005, 0.0558], ["Si", 0.0004, 0.8334, 0.0562], ["Si", 0.9999, 0.3334, 0.0551], ["C", 0.1667, 0.5, 0.0691], ["C", 0.3333, 0.8333, 0.0691], ["C", 0.1667, 1.0, 0.0691], ["C", 0.3333, 0.3333, 0.0691], ["C", 0.5, 0.6667, 0.0691], ["C", 0.5, 0.1667, 0.0691], ["C", 0.6667, 0.5, 0.0691], ["C", 0.8333, 0.8333, 0.0691], ["C", 0.6667, 1.0, 0.0691], ["C", 0.8333, 0.3333, 0.0691], ["C", 0.0, 0.6667, 0.0691], ["C", 0.0, 0.1667, 0.0691], ["Si", 0.1667, 0.5, 0.1107], ["Si", 0.3333, 0.8333, 0.1107], ["Si", 0.1667, 1.0, 0.1107], ["Si", 0.3333, 0.3333, 0.1107], ["Si", 0.5, 0.6667, 0.1107], ["Si", 0.5, 0.1667, 0.1107], ["Si", 0.6667, 0.5, 0.1107], ["Si", 0.8333, 0.8333, 0.1107], ["Si", 0.6667, 1.0, 0.1107], ["Si", 0.8333, 0.3333, 0.1107], ["Si", 0.0, 0.6667, 0.1107], ["Si", 0.0, 0.1667, 0.1107], ["C", 0.1667, 0.6667, 0.1246], ["C", 0.3333, 0.0, 0.1246], ["C", 0.1667, 0.1667, 0.1246], ["C", 0.3333, 0.5, 0.1246], ["C", 0.5, 0.8333, 0.1246], ["C", 0.5, 0.3333, 0.1246], ["C", 0.6667, 0.6667, 0.1246], ["C", 0.8333, 0.0, 0.1246], ["C", 0.6667, 0.1667, 0.1246], ["C", 0.8333, 0.5, 0.1246], ["C", 0.0, 0.8333, 0.1246], ["C", 0.0, 0.3333, 0.1246], ["Si", 0.1667, 0.6667, 0.166], ["Si", 0.3333, 0.0, 0.166], ["Si", 0.1667, 0.1667, 0.166], ["Si", 0.3333, 0.5, 0.166], ["Si", 0.5, 0.8333, 0.166], ["Si", 0.5, 0.3333, 0.166], ["Si", 0.6667, 0.6667, 0.166], ["Si", 0.8333, 0.0, 0.166], ["Si", 0.6667, 0.1667, 0.166], ["Si", 0.8333, 0.5, 0.166], ["Si", 0.0, 0.8333, 0.166], ["Si", 0.0, 0.3333, 0.166], ["C", 1.0, 0.5, 0.1798], ["C", 0.1667, 0.8333, 0.1798], ["C", 0.0, 0.0, 0.1798], ["C", 0.1667, 0.3333, 0.1798], ["C", 0.3333, 0.6667, 0.1798], ["C", 0.3333, 0.1667, 0.1798], ["C", 0.5, 0.5, 0.1798], ["C", 0.6667, 0.8333, 0.1798], ["C", 0.5, 1.0, 0.1798], ["C", 0.6667, 0.3333, 0.1798], ["C", 0.8333, 0.6667, 0.1798], ["C", 0.8333, 0.1667, 0.1798], ["Si", 1.0, 0.5, 0.2214], ["Si", 0.1667, 0.8333, 0.2214], ["Si", 0.0, 0.0, 0.2214], ["Si", 0.1667, 0.3333, 0.2214], ["Si", 0.3333, 0.6667, 0.2214], ["Si", 0.3333, 0.1667, 0.2214], ["Si", 0.5, 0.5, 0.2214], ["Si", 0.6667, 0.8333, 0.2214], ["Si", 0.5, 1.0, 0.2214], ["Si", 0.6667, 0.3333, 0.2214], ["Si", 0.8333, 0.6667, 0.2214], ["Si", 0.8333, 0.1667, 0.2214], ["C", 0.1667, 0.6667, 0.2352], ["C", 0.3333, 0.0, 0.2352], ["C", 0.1667, 0.1667, 0.2352], ["C", 0.3333, 0.5, 0.2352], ["C", 0.5, 0.8333, 0.2352], ["C", 0.5, 0.3333, 0.2352], ["C", 0.6667, 0.6667, 0.2352], ["C", 0.8333, 0.0, 0.2352], ["C", 0.6667, 0.1667, 0.2352], ["C", 0.8333, 0.5, 0.2352], ["C", 0.0, 0.8333, 0.2352], ["C", 0.0, 0.3333, 0.2352], ["H", 0.1667, 0.6667, 0.2588], ["H", 0.3333, 0.0, 0.2588], ["H", 0.1667, 0.1667, 0.2588], ["H", 0.3333, 0.5, 0.2588], ["H", 0.5, 0.8333, 0.2588], ["H", 0.5, 0.3333, 0.2588], ["H", 0.6667, 0.6667, 0.2588], ["H", 0.8333, 0.0, 0.2588], ["H", 0.6667, 0.1667, 0.2588], ["H", 0.8333, 0.5, 0.2588], ["H", 0.0, 0.8333, 0.2588], ["H", 0.0, 0.3333, 0.2588], ["Zr", 0.0027, 0.5783, 0.7153], ["Zr", 0.8465, 0.2609, 0.7894], ["Si", 0.2347, 0.9377, 0.7847], ["O", 0.3524, 0.1758, 0.9656], ["O", 0.9822, 0.9597, 0.9649], ["Si", 0.835, 0.9924, 0.6517], ["Zr", 0.161, 0.1266, 0.8285], ["O", 0.3771, 0.7419, 0.9008], ["Si", 0.5459, 0.9824, 0.7036], ["N", 0.0393, 0.8806, 0.9128], ["O", 0.5083, 0.8309, 0.687], ["O", 0.5351, 0.4627, 0.7568], ["O", 0.5252, 0.9115, 0.7363], ["O", 0.3643, 0.9066, 0.7734], ["Zr", 0.9071, 0.6018, 0.7911], ["O", 0.1553, 0.8414, 0.9648], ["O", 0.8497, 0.9862, 0.6865], ["N", 0.513, 0.5234, 0.6396], ["O", 0.5885, 0.7252, 0.7679], ["O", 0.1717, 0.2217, 0.77], ["O", 0.5116, 0.0189, 0.9652], ["Zr", 0.6432, 0.3678, 0.7421], ["O", 0.5176, 0.1547, 0.7453], ["O", 0.6268, 0.2669, 0.9], ["O", 0.6875, 0.8639, 0.6371], ["O", 0.9161, 0.6134, 0.84], ["O", 0.8982, 0.3387, 0.8748], ["O", 0.1885, 0.3616, 0.9647], ["O", 0.9097, 0.2079, 0.829], ["O", 0.4138, 0.007, 0.6921], ["O", 0.599, 0.0938, 0.798], ["Zr", 0.4622, 0.1783, 0.6637], ["Zr", 0.8277, 0.322, 0.6659], ["N", 0.6455, 0.6633, 0.7033], ["Zr", 0.8893, 0.1407, 0.722], ["N", 0.9272, 0.0391, 0.8858], ["Zr", 0.0615, 0.4175, 0.8455], ["Zr", 0.5956, 0.737, 0.8201], ["O", 0.3238, 0.469, 0.9149], ["Si", 0.334, 0.4927, 0.9496], ["O", 0.1681, 0.6752, 0.8564], ["Zr", 0.4857, 0.146, 0.8291], ["N", 0.6515, 0.3234, 0.642], ["O", 0.9782, 0.003, 0.6368], ["Si", 0.3721, 0.4357, 0.6625], ["N", 0.7743, 0.3954, 0.7752], ["Si", 0.6614, 0.6224, 0.7684], ["N", 0.0916, 0.9169, 0.8559], ["N", 0.1286, 0.7839, 0.8048], ["N", 0.5065, 0.631, 0.8592], ["Si", 0.0809, 0.7548, 0.841], ["O", 0.3489, 0.6508, 0.9626], ["O", 0.1427, 0.8115, 0.6391], ["Si", 0.1498, 0.3802, 0.6864], ["Si", 0.5467, 0.0366, 0.7633], ["Si", 0.1655, 0.3431, 0.7476], ["N", 0.4081, 0.982, 0.8585], ["Si", 0.9582, 0.8953, 0.8816], ["O", 0.468, 0.9932, 0.6381], ["Zr", 0.28, 0.0245, 0.8882], ["O", 0.4777, 0.4971, 0.9639], ["O", 0.8051, 0.7564, 0.8698], ["N", 0.918, 0.989, 0.7427], ["O", 0.0641, 0.6364, 0.7561], ["N", 0.6894, 0.3664, 0.962], ["Si", 0.0209, 0.8421, 0.9481], ["Zr", 0.4641, 0.6618, 0.7222], ["Zr", 0.7607, 0.4316, 0.8772], ["O", 0.6569, 0.7712, 0.9135], ["O", 0.8649, 0.1519, 0.9631], ["Zr", 0.5032, 0.8737, 0.9308], ["O", 0.3917, 0.7051, 0.8144], ["Zr", 0.855, 0.8022, 0.7166], ["O", 0.9977, 0.0026, 0.8008], ["O", 0.4469, 0.3468, 0.6815], ["N", 0.6845, 0.0343, 0.9104], ["Zr", 0.8272, 0.9972, 0.9316], ["O", 0.8338, 0.1473, 0.6398], ["N", 0.8206, 0.6586, 0.7514], ["O", 0.7457, 0.412, 0.6995], ["O", 0.3232, 0.6684, 0.6357], ["O", 0.3493, 0.2063, 0.8559], ["N", 0.043, 0.4782, 0.8046], ["O", 0.6654, 0.3266, 0.8392], ["O", 0.8735, 0.6765, 0.9628], ["Zr", 0.3956, 0.7863, 0.8593], ["N", 0.9746, 0.5191, 0.642], ["Zr", 0.325, 0.7976, 0.6654], ["O", 0.6979, 0.125, 0.6948], ["Si", 0.9774, 0.6798, 0.6527], ["O", 0.3862, 0.9852, 0.9191], ["N", 0.3289, 0.5209, 0.6895], ["Zr", 0.7871, 0.0977, 0.869], ["O", 0.7351, 0.1184, 0.7552], ["O", 0.9869, 0.5057, 0.9644], ["N", 0.1933, 0.3455, 0.6479], ["O", 0.2055, 0.3421, 0.8501], ["O", 0.6631, 0.8625, 0.9636], ["Si", 0.0543, 0.042, 0.7667], ["Zr", 0.5066, 0.1935, 0.9366], ["O", 0.3573, 0.2213, 0.9093], ["Zr", 0.6766, 0.5432, 0.6707], ["N", 0.1268, 0.2606, 0.7136], ["Si", 0.8473, 0.5035, 0.9485], ["N", 0.9418, 0.7019, 0.6885], ["O", 0.141, 0.955, 0.7578], ["O", 0.7067, 0.6323, 0.8035], ["N", 0.3, 0.0939, 0.8042], ["N", 0.8285, 0.6722, 0.6376], ["O", 0.3134, 0.146, 0.6363], ["N", 0.2793, 0.5255, 0.7524], ["N", 0.9964, 0.3915, 0.6942], ["O", 0.6059, 0.505, 0.8899], ["Si", 0.6427, 0.6757, 0.8849], ["O", 0.1953, 0.7012, 0.6983], ["Zr", 0.2244, 0.6376, 0.7831], ["Zr", 0.3803, 0.3894, 0.8807], ["O", 0.9944, 0.3025, 0.7559], ["O", 0.6478, 0.9178, 0.8434], ["O", 0.873, 0.5403, 0.9147]]}, "structure_after_r2scan": {"lattice_angstrom": [[9.228, 5.328, 0.0], [-9.228, 5.328, 0.0], [0.0, 0.0, 45.494]], "sites_fractional": [["Si", 0.9921, 0.5018, 0.6042], ["Si", 0.1604, 0.8298, 0.6013], ["Si", 0.9966, 0.9996, 0.6009], ["Si", 0.1682, 0.3353, 0.6079], ["Si", 0.3288, 0.664, 0.6004], ["Si", 0.3261, 0.1633, 0.6007], ["Si", 0.4998, 0.5045, 0.6023], ["Si", 0.6644, 0.8338, 0.6009], ["Si", 0.4918, 0.9963, 0.6024], ["Si", 0.6605, 0.3321, 0.6037], ["Si", 0.8256, 0.6649, 0.6006], ["Si", 0.8305, 0.1626, 0.6017], ["C", 0.1609, 0.6643, 0.5882], ["C", 0.3272, 0.9966, 0.5879], ["C", 0.1623, 0.1687, 0.5893], ["C", 0.3289, 0.4967, 0.589], ["C", 0.497, 0.833, 0.5884], ["C", 0.4957, 0.3324, 0.5888], ["C", 0.6632, 0.6684, 0.5873], ["C", 0.831, 0.0002, 0.587], ["C", 0.663, 0.1643, 0.5899], ["C", 0.8265, 0.4967, 0.588], ["C", 0.997, 0.8332, 0.588], ["C", 0.9987, 0.3341, 0.5921], ["Si", 0.1649, 0.6658, 0.5469], ["Si", 0.3319, 0.9987, 0.5467], ["Si", 0.166, 0.1681, 0.5474], ["Si", 0.3319, 0.4981, 0.5475], ["Si", 0.4998, 0.8335, 0.5469], ["Si", 0.4998, 0.3336, 0.5473], ["Si", 0.6659, 0.6667, 0.5465], ["Si", 0.8329, 0.0002, 0.5463], ["Si", 0.6661, 0.1663, 0.5475], ["Si", 0.8318, 0.4988, 0.5471], ["Si", 0.9999, 0.8334, 0.5467], ["Si", 0.0007, 0.334, 0.5483], ["C", 0.1667, 0.5, 0.5333], ["C", 0.3333, 0.8333, 0.5333], ["C", 0.1667, 1.0, 0.5333], ["C", 0.3333, 0.3333, 0.5333], ["C", 0.5, 0.6667, 0.5333], ["C", 0.5, 0.1667, 0.5333], ["C", 0.6667, 0.5, 0.5333], ["C", 0.8333, 0.8333, 0.5333], ["C", 0.6667, 1.0, 0.5333], ["C", 0.8333, 0.3333, 0.5333], ["C", 0.0, 0.6667, 0.5333], ["C", 0.0, 0.1667, 0.5333], ["Si", 0.1667, 0.5, 0.4917], ["Si", 0.3333, 0.8333, 0.4917], ["Si", 0.1667, 1.0, 0.4917], ["Si", 0.3333, 0.3333, 0.4917], ["Si", 0.5, 0.6667, 0.4917], ["Si", 0.5, 0.1667, 0.4917], ["Si", 0.6667, 0.5, 0.4917], ["Si", 0.8333, 0.8333, 0.4917], ["Si", 0.6667, 1.0, 0.4917], ["Si", 0.8333, 0.3333, 0.4917], ["Si", 0.0, 0.6667, 0.4917], ["Si", 0.0, 0.1667, 0.4917], ["C", 0.1667, 0.6667, 0.4778], ["C", 0.3333, 0.0, 0.4778], ["C", 0.1667, 0.1667, 0.4778], ["C", 0.3333, 0.5, 0.4778], ["C", 0.5, 0.8333, 0.4778], ["C", 0.5, 0.3333, 0.4778], ["C", 0.6667, 0.6667, 0.4778], ["C", 0.8333, 0.0, 0.4778], ["C", 0.6667, 0.1667, 0.4778], ["C", 0.8333, 0.5, 0.4778], ["C", 0.0, 0.8333, 0.4778], ["C", 0.0, 0.3333, 0.4778], ["Si", 0.1667, 0.6667, 0.4363], ["Si", 0.3333, 0.0, 0.4363], ["Si", 0.1667, 0.1667, 0.4363], ["Si", 0.3333, 0.5, 0.4363], ["Si", 0.5, 0.8333, 0.4363], ["Si", 0.5, 0.3333, 0.4363], ["Si", 0.6667, 0.6667, 0.4363], ["Si", 0.8333, 0.0, 0.4363], ["Si", 0.6667, 0.1667, 0.4363], ["Si", 0.8333, 0.5, 0.4363], ["Si", 0.0, 0.8333, 0.4363], ["Si", 0.0, 0.3333, 0.4363], ["C", 1.0, 0.5, 0.4226], ["C", 0.1667, 0.8333, 0.4226], ["C", 0.0, 0.0, 0.4226], ["C", 0.1667, 0.3333, 0.4226], ["C", 0.3333, 0.6667, 0.4226], ["C", 0.3333, 0.1667, 0.4226], ["C", 0.5, 0.5, 0.4226], ["C", 0.6667, 0.8333, 0.4226], ["C", 0.5, 1.0, 0.4226], ["C", 0.6667, 0.3333, 0.4226], ["C", 0.8333, 0.6667, 0.4226], ["C", 0.8333, 0.1667, 0.4226], ["Si", 1.0, 0.5, 0.381], ["Si", 0.1667, 0.8333, 0.381], ["Si", 0.0, 0.0, 0.381], ["Si", 0.1667, 0.3333, 0.381], ["Si", 0.3333, 0.6667, 0.381], ["Si", 0.3333, 0.1667, 0.381], ["Si", 0.5, 0.5, 0.381], ["Si", 0.6667, 0.8333, 0.381], ["Si", 0.5, 1.0, 0.381], ["Si", 0.6667, 0.3333, 0.381], ["Si", 0.8333, 0.6667, 0.381], ["Si", 0.8333, 0.1667, 0.381], ["C", 0.1667, 0.6667, 0.3671], ["C", 0.3333, 0.0, 0.3671], ["C", 0.1667, 0.1667, 0.3671], ["C", 0.3333, 0.5, 0.3671], ["C", 0.5, 0.8333, 0.3671], ["C", 0.5, 0.3333, 0.3671], ["C", 0.6667, 0.6667, 0.3671], ["C", 0.8333, 0.0, 0.3671], ["C", 0.6667, 0.1667, 0.3671], ["C", 0.8333, 0.5, 0.3671], ["C", 0.0, 0.8333, 0.3671], ["C", 0.0, 0.3333, 0.3671], ["H", 0.1667, 0.6667, 0.3436], ["H", 0.3333, 0.0, 0.3436], ["H", 0.1667, 0.1667, 0.3436], ["H", 0.3333, 0.5, 0.3436], ["H", 0.5, 0.8333, 0.3436], ["H", 0.5, 0.3333, 0.3436], ["H", 0.6667, 0.6667, 0.3436], ["H", 0.8333, 0.0, 0.3436], ["H", 0.6667, 0.1667, 0.3436], ["H", 0.8333, 0.5, 0.3436], ["H", 0.0, 0.8333, 0.3436], ["H", 0.0, 0.3333, 0.3436], ["Si", 0.0021, 0.4994, 0.0004], ["Si", 0.1722, 0.8357, 0.0014], ["Si", 0.0003, 0.9954, 0.0012], ["Si", 0.1699, 0.3352, 0.0006], ["Si", 0.3381, 0.6641, 0.9998], ["Si", 0.3394, 0.1682, 0.0004], ["Si", 0.5005, 0.4977, 0.0], ["Si", 0.6687, 0.8384, 0.9992], ["Si", 0.506, 0.0046, 0.0008], ["Si", 0.6732, 0.3386, 0.9995], ["Si", 0.8405, 0.6681, 0.0013], ["Si", 0.8415, 0.1648, 0.998], ["C", 0.1715, 0.6666, 0.0127], ["C", 0.3373, 0.0007, 0.0146], ["C", 0.1678, 0.1656, 0.0128], ["C", 0.3367, 0.5002, 0.015], ["C", 0.5011, 0.8333, 0.0134], ["C", 0.5049, 0.3355, 0.0143], ["C", 0.6705, 0.6685, 0.0116], ["C", 0.8361, 0.9986, 0.0141], ["C", 0.6747, 0.1703, 0.013], ["C", 0.8381, 0.5028, 0.0148], ["C", 0.004, 0.8329, 0.0152], ["C", 0.0028, 0.3336, 0.0134], ["Si", 0.1679, 0.6665, 0.0551], ["Si", 0.3341, 0.0001, 0.0556], ["Si", 0.1665, 0.1664, 0.055], ["Si", 0.3337, 0.5001, 0.0557], ["Si", 0.4998, 0.8331, 0.0551], ["Si", 0.5009, 0.3337, 0.0553], ["Si", 0.6673, 0.6669, 0.0547], ["Si", 0.8335, 0.9998, 0.0553], ["Si", 0.6686, 0.1677, 0.0547], ["Si", 0.8337, 0.5002, 0.0557], ["Si", 0.0003, 0.833, 0.0561], ["Si", 0.9998, 0.3329, 0.055], ["C", 0.1667, 0.5, 0.0691], ["C", 0.3333, 0.8333, 0.0691], ["C", 0.1667, 1.0, 0.0691], ["C", 0.3333, 0.3333, 0.0691], ["C", 0.5, 0.6667, 0.0691], ["C", 0.5, 0.1667, 0.0691], ["C", 0.6667, 0.5, 0.0691], ["C", 0.8333, 0.8333, 0.0691], ["C", 0.6667, 1.0, 0.0691], ["C", 0.8333, 0.3333, 0.0691], ["C", 0.0, 0.6667, 0.0691], ["C", 0.0, 0.1667, 0.0691], ["Si", 0.1667, 0.5, 0.1107], ["Si", 0.3333, 0.8333, 0.1107], ["Si", 0.1667, 1.0, 0.1107], ["Si", 0.3333, 0.3333, 0.1107], ["Si", 0.5, 0.6667, 0.1107], ["Si", 0.5, 0.1667, 0.1107], ["Si", 0.6667, 0.5, 0.1107], ["Si", 0.8333, 0.8333, 0.1107], ["Si", 0.6667, 1.0, 0.1107], ["Si", 0.8333, 0.3333, 0.1107], ["Si", 0.0, 0.6667, 0.1107], ["Si", 0.0, 0.1667, 0.1107], ["C", 0.1667, 0.6667, 0.1246], ["C", 0.3333, 0.0, 0.1246], ["C", 0.1667, 0.1667, 0.1246], ["C", 0.3333, 0.5, 0.1246], ["C", 0.5, 0.8333, 0.1246], ["C", 0.5, 0.3333, 0.1246], ["C", 0.6667, 0.6667, 0.1246], ["C", 0.8333, 0.0, 0.1246], ["C", 0.6667, 0.1667, 0.1246], ["C", 0.8333, 0.5, 0.1246], ["C", 0.0, 0.8333, 0.1246], ["C", 0.0, 0.3333, 0.1246], ["Si", 0.1667, 0.6667, 0.166], ["Si", 0.3333, 0.0, 0.166], ["Si", 0.1667, 0.1667, 0.166], ["Si", 0.3333, 0.5, 0.166], ["Si", 0.5, 0.8333, 0.166], ["Si", 0.5, 0.3333, 0.166], ["Si", 0.6667, 0.6667, 0.166], ["Si", 0.8333, 0.0, 0.166], ["Si", 0.6667, 0.1667, 0.166], ["Si", 0.8333, 0.5, 0.166], ["Si", 0.0, 0.8333, 0.166], ["Si", 0.0, 0.3333, 0.166], ["C", 1.0, 0.5, 0.1798], ["C", 0.1667, 0.8333, 0.1798], ["C", 0.0, 0.0, 0.1798], ["C", 0.1667, 0.3333, 0.1798], ["C", 0.3333, 0.6667, 0.1798], ["C", 0.3333, 0.1667, 0.1798], ["C", 0.5, 0.5, 0.1798], ["C", 0.6667, 0.8333, 0.1798], ["C", 0.5, 1.0, 0.1798], ["C", 0.6667, 0.3333, 0.1798], ["C", 0.8333, 0.6667, 0.1798], ["C", 0.8333, 0.1667, 0.1798], ["Si", 1.0, 0.5, 0.2214], ["Si", 0.1667, 0.8333, 0.2214], ["Si", 0.0, 0.0, 0.2214], ["Si", 0.1667, 0.3333, 0.2214], ["Si", 0.3333, 0.6667, 0.2214], ["Si", 0.3333, 0.1667, 0.2214], ["Si", 0.5, 0.5, 0.2214], ["Si", 0.6667, 0.8333, 0.2214], ["Si", 0.5, 1.0, 0.2214], ["Si", 0.6667, 0.3333, 0.2214], ["Si", 0.8333, 0.6667, 0.2214], ["Si", 0.8333, 0.1667, 0.2214], ["C", 0.1667, 0.6667, 0.2352], ["C", 0.3333, 0.0, 0.2352], ["C", 0.1667, 0.1667, 0.2352], ["C", 0.3333, 0.5, 0.2352], ["C", 0.5, 0.8333, 0.2352], ["C", 0.5, 0.3333, 0.2352], ["C", 0.6667, 0.6667, 0.2352], ["C", 0.8333, 0.0, 0.2352], ["C", 0.6667, 0.1667, 0.2352], ["C", 0.8333, 0.5, 0.2352], ["C", 0.0, 0.8333, 0.2352], ["C", 0.0, 0.3333, 0.2352], ["H", 0.1667, 0.6667, 0.2588], ["H", 0.3333, 0.0, 0.2588], ["H", 0.1667, 0.1667, 0.2588], ["H", 0.3333, 0.5, 0.2588], ["H", 0.5, 0.8333, 0.2588], ["H", 0.5, 0.3333, 0.2588], ["H", 0.6667, 0.6667, 0.2588], ["H", 0.8333, 0.0, 0.2588], ["H", 0.6667, 0.1667, 0.2588], ["H", 0.8333, 0.5, 0.2588], ["H", 0.0, 0.8333, 0.2588], ["H", 0.0, 0.3333, 0.2588], ["Zr", 0.0042, 0.5737, 0.7163], ["Zr", 0.8603, 0.2458, 0.7894], ["Si", 0.242, 0.9227, 0.7861], ["O", 0.3556, 0.1716, 0.9657], ["O", 0.9841, 0.9554, 0.9646], ["Si", 0.8328, 0.9867, 0.6516], ["Zr", 0.1562, 0.1051, 0.8307], ["O", 0.3839, 0.7333, 0.9003], ["Si", 0.5481, 0.9807, 0.7049], ["N", 0.0474, 0.871, 0.9132], ["O", 0.5102, 0.8313, 0.6869], ["O", 0.5452, 0.4444, 0.7599], ["O", 0.5257, 0.9001, 0.7368], ["O", 0.3774, 0.8971, 0.7764], ["Zr", 0.9149, 0.5879, 0.7907], ["O", 0.1582, 0.8392, 0.9654], ["O", 0.8445, 0.9747, 0.6862], ["N", 0.513, 0.5223, 0.6392], ["O", 0.5962, 0.7115, 0.7663], ["O", 0.2042, 0.2136, 0.7637], ["O", 0.5142, 0.0143, 0.9652], ["Zr", 0.6497, 0.3542, 0.7423], ["O", 0.531, 0.1412, 0.746], ["O", 0.6296, 0.2541, 0.9005], ["O", 0.686, 0.859, 0.6368], ["O", 0.9208, 0.595, 0.8398], ["O", 0.8918, 0.3238, 0.8744], ["O", 0.1876, 0.3588, 0.9649], ["O", 0.9125, 0.1952, 0.8301], ["O", 0.4178, 0.0074, 0.693], ["O", 0.6108, 0.0935, 0.7994], ["Zr", 0.4601, 0.1744, 0.6639], ["Zr", 0.8273, 0.3184, 0.6664], ["N", 0.6436, 0.6529, 0.7037], ["Zr", 0.8971, 0.1299, 0.7217], ["N", 0.9259, 0.0207, 0.8858], ["Zr", 0.0633, 0.4063, 0.8469], ["Zr", 0.5986, 0.7159, 0.8211], ["O", 0.3228, 0.4592, 0.9151], ["Si", 0.3331, 0.4876, 0.9496], ["O", 0.1728, 0.6619, 0.8571], ["Zr", 0.4884, 0.1396, 0.8296], ["N", 0.6505, 0.3207, 0.6422], ["O", 0.9771, 0.9998, 0.6368], ["Si", 0.3712, 0.4346, 0.6619], ["N", 0.7912, 0.3817, 0.7736], ["Si", 0.6699, 0.6104, 0.7679], ["N", 0.0895, 0.8986, 0.8561], ["N", 0.1331, 0.768, 0.8055], ["N", 0.5122, 0.6131, 0.8602], ["Si", 0.0839, 0.7384, 0.8414], ["O", 0.3488, 0.6471, 0.9624], ["O", 0.1424, 0.8085, 0.6392], ["Si", 0.15, 0.3816, 0.6851], ["Si", 0.5576, 0.0245, 0.7652], ["Si", 0.1786, 0.3319, 0.7453], ["N", 0.4138, 0.9717, 0.8586], ["Si", 0.9589, 0.8776, 0.8825], ["O", 0.4673, 0.9923, 0.6383], ["Zr", 0.2829, 0.0119, 0.8888], ["O", 0.4767, 0.4938, 0.9642], ["O", 0.8081, 0.7317, 0.8723], ["N", 0.9399, 0.9827, 0.7402], ["O", 0.0756, 0.6276, 0.7568], ["N", 0.689, 0.3632, 0.9621], ["Si", 0.0239, 0.8369, 0.9485], ["Zr", 0.469, 0.6607, 0.7213], ["Zr", 0.7601, 0.4209, 0.8777], ["O", 0.6593, 0.7598, 0.9145], ["O", 0.8661, 0.1493, 0.9631], ["Zr", 0.503, 0.8635, 0.9311], ["O", 0.3967, 0.6853, 0.8148], ["Zr", 0.8563, 0.7906, 0.7163], ["O", 0.0147, 0.0168, 0.7981], ["O", 0.4452, 0.3452, 0.6807], ["N", 0.6853, 0.0233, 0.9103], ["Zr", 0.8284, 0.9922, 0.932], ["O", 0.8334, 0.1433, 0.6401], ["N", 0.8268, 0.6425, 0.7502], ["O", 0.7421, 0.4028, 0.6992], ["O", 0.3237, 0.6684, 0.6357], ["O", 0.3469, 0.1917, 0.857], ["N", 0.0519, 0.4622, 0.8048], ["O", 0.6497, 0.3326, 0.8402], ["O", 0.8751, 0.6729, 0.9629], ["Zr", 0.4024, 0.7765, 0.8589], ["N", 0.9756, 0.5152, 0.6419], ["Zr", 0.3262, 0.7954, 0.6658], ["O", 0.7038, 0.1205, 0.6966], ["Si", 0.9779, 0.6745, 0.6526], ["O", 0.3892, 0.9743, 0.9195], ["N", 0.3287, 0.5217, 0.6885], ["Zr", 0.7873, 0.0806, 0.8686], ["O", 0.7432, 0.0911, 0.7574], ["O", 0.9864, 0.5014, 0.9646], ["N", 0.193, 0.347, 0.647], ["O", 0.2027, 0.3273, 0.8518], ["O", 0.6643, 0.8589, 0.9636], ["Si", 0.0775, 0.0393, 0.7643], ["Zr", 0.5092, 0.1861, 0.937], ["O", 0.3576, 0.2073, 0.9099], ["Zr", 0.6744, 0.537, 0.6697], ["N", 0.128, 0.2572, 0.7108], ["Si", 0.8471, 0.4981, 0.9485], ["N", 0.9403, 0.6926, 0.6883], ["O", 0.1537, 0.9397, 0.7583], ["O", 0.7213, 0.6271, 0.8029], ["N", 0.298, 0.076, 0.8062], ["N", 0.8286, 0.6678, 0.6377], ["O", 0.3132, 0.1457, 0.6364], ["N", 0.2878, 0.5139, 0.7514], ["N", 0.9961, 0.3902, 0.6946], ["O", 0.6023, 0.4889, 0.8937], ["Si", 0.6446, 0.6586, 0.887], ["O", 0.1946, 0.699, 0.6985], ["Zr", 0.2313, 0.6189, 0.7831], ["Zr", 0.3807, 0.3764, 0.8815], ["O", 0.0079, 0.2799, 0.757], ["O", 0.6504, 0.8998, 0.8434], ["O", 0.8747, 0.5341, 0.9148]]}, "definitions": "The barrier for holes is the channel's valence edge less the insulator's, and that for electrons is the insulator's conduction edge less the channel's. By our own rule, the glass's valence edge passes over one filled level for every 20 anions, which in oxides usually puts it 0.2 to 0.7 eV under the highest, and with nitrogen can put it further. Its conduction edge passes over up to as many empty levels that are spread over fewer than ten atoms.", "run_times": ["r²SCAN and HSE06 on the channel's crystal (8 atoms): 8 s on 16 vCPUs (Intel Xeon).", "melt, quench and vibrations of the glass with PET-MAD, 6 runs (110 atoms): 3,071 to 3,466 s each on 4 vCPUs (AMD EPYC).", "r²SCAN relaxation of the glass in the DFT code, 6 runs (110 atoms): 198 to 617 s each on 16 vCPUs (AMD EPYC, Intel Xeon).", "levels of the glass in the DFT code, once with HSE06 and twice with dielectric-dependent PBE0, 6 runs (110 atoms): 205 to 353 s each on 16 vCPUs (AMD EPYC, Intel Xeon).", "melt and quench of the insulator on the channel with PET-MAD, 10 runs (288 atoms): 1,504 to 2,338 s each on 16 vCPUs (AMD EPYC).", "r²SCAN relaxation of the stack in the DFT code, 10 runs (384 atoms): 191 to 587 s each on 16 vCPUs (AMD EPYC)."]}